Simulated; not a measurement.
{"formula": "Cs2SiSeS2", "space_group": "C2/m", "property": "Bader charges", "method": {"name": "r²SCAN+rVV10, with Bader's analysis of the density", "program": "our DFT code", "known_error": "In our tests on over 100 crystals, our DFT code's and VASP's mean charges of an element differed by 0.01 e in the median, and by about 0.3 e at most, in perchlorates, where our DFT code's match a calculation with all the electrons."}, "notes": ["A Bader charge is not an oxidation state: in a salt it's usually smaller, and in an alloy it also counts how the atoms share the space.", "Our own script averages the atoms' charges, and gives any maximum of the density on a bond between two like atoms of a non-metal or metalloid to those atoms.", "The remaining notes are on the crystal's structure and ground state.", "The gap in r²SCAN+rVV10 is typically 20 to 30% too narrow, by our tests."], "values": {"mean_charges_e": {"Cs": 0.81, "Si": 2.56, "Se": -1.33, "S": -1.43}, "mean_basin_volumes_Å3": {"Cs": 39.4, "Si": 6.7, "Se": 43.7, "S": 37.0}}, "structure": {"cell": {"a": 13.884, "b": 7.228, "c": 10.026, "beta": 125.58}, "sites": [["Cs", "4i", 0.0837, 0, 0.3511], ["Cs", "4i", 0.3029, 0, 0.1936], ["Si", "4i", 0.3907, 0, 0.8263], ["Se", "4i", 0.2117, 0, 0.7751], ["S", "4g", 0, 0.2765, 0], ["S", "4i", 0.393, 0, 0.6217]], "relaxed_in": "r²SCAN+rVV10", "starting_structure": "a calculated one from the Open Quantum Materials Database"}, "ground_state": {"method": "r²SCAN+rVV10", "program": "our DFT code", "energy_above_hull_meV_per_atom": 3, "magnetic_order": "none"}, "run_times": {"this_property": ["Our DFT code, r²SCAN+rVV10 single point with Bader charges (12 atoms, 100 k-points): 17 s on 16 vCPUs (Intel Xeon)."]}}